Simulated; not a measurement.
{"formula": "RbBa4Sb3O", "space_group": "I4/mcm", "property": "Seebeck coefficient against doping and temperature", "of": {"carriers": "holes"}, "method": {"name": "Boltzmann equation at a constant relaxation time, on HSE06's bands with spin–orbit coupling, as our own script fitted them to its levels and r²SCAN's", "program": "The DFT code and BoltzTraP2 26.3.1", "known_error": "In our only tests with gaps over 1 eV in r²SCAN, on three oxides and TiCoSb, whose gaps reach 2.2 eV, it fell short of all 14 measured coefficients, typically by a third. Our checks add no k-points between the lines that a note describes, so a value can occasionally be off by several times what they show, above all where many bands cross near an edge, as in a supercell."}, "notes": ["Each mass is that of one parabolic band with as many holes and the same conductivity or Seebeck coefficient.", "The values without an axis are for grains of all orientations side by side.", "While one sign of carrier conducts, the coefficient depends on how the relaxation time changes with energy, and not on its length. The second set of values has scattering in proportion to the density of states, which in doped crystals missed measurements by more, nearly always falling short, and sometimes had the wrong sign.", "The highest power factor is sought among the dopings of 10¹⁷ to 10²¹ per cm³ that give the coefficient the carriers' own sign, and leave the Fermi level within 0.5 eV of the gap.", "Doping only moves the Fermi level in the static crystal's bands, which is crude at 10²¹ per cm³. Phonon drag and polarons are left out, and whether the crystal can be so doped or so heated isn't calculated.", "The remaining notes are on the crystal's structure and ground state.", "Without spin–orbit coupling, a narrow gap in r²SCAN+rVV10 of a compound of Sb, Te, Hg or Tl can be too wide as well as too narrow."], "caution": "Some of these results are doubtful; see the notes after them.", "values": {"net_doping_per_cm3": [1e+18, 1e+19, 1e+20, 1e+21], "seebeck_coefficient_microvolt_per_K": {"300 K": [568, 372, 194, 64], "600 K": [673, 475, 280, 100], "900 K": [702, 514, 316, 121]}, "seebeck_coefficient_with_scattering_by_density_of_states_microvolt_per_K": {"300 K": [488, 292, 114, 21], "600 K": [601, 403, 212, 68], "900 K": [656, 465, 270, 99]}, "seebeck_coefficient_by_axis_microvolt_per_K": {"a": {"300 K": [572, 376, 198, 65], "600 K": [676, 478, 283, 101], "900 K": [703, 514, 317, 120]}, "c": {"300 K": [523, 325, 137, 25], "600 K": [622, 425, 232, 94], "900 K": [691, 501, 307, 151]}}, "conductivity_over_relaxation_time_1e18_per_ohm_m_s": {"300 K": [0.024, 0.23, 2.1, 14], "600 K": [0.016, 0.16, 1.5, 12], "900 K": [0.012, 0.12, 1.2, 9.3]}, "conductivity_over_relaxation_time_by_axis_1e18_per_ohm_m_s": {"a": {"300 K": [0.032, 0.32, 2.9, 21], "600 K": [0.023, 0.23, 2.2, 17], "900 K": [0.017, 0.17, 1.7, 13]}, "c": {"300 K": [0.0065, 0.063, 0.5, 1.3], "600 K": [0.0029, 0.028, 0.25, 1.3], "900 K": [0.0018, 0.018, 0.17, 1.2]}}, "undoped_seebeck_coefficient_microvolt_per_K": {"900 K": -416}, "undoped_seebeck_coefficient_with_scattering_by_density_of_states_microvolt_per_K": {"900 K": -304}, "undoped_seebeck_coefficient_by_axis_microvolt_per_K": {"a": {"900 K": -420}, "c": {"900 K": -313}}, "undoped_conductivity_over_relaxation_time_1e18_per_ohm_m_s": {"900 K": 0.0019}, "undoped_conductivity_over_relaxation_time_by_axis_1e18_per_ohm_m_s": {"a": {"900 K": 0.0027}, "c": {"900 K": 0.00024}}, "undoped_carriers_of_each_sign_per_cm3": {"900 K": 4.6e+16}, "fermi_level_below_the_valence_band_top_eV": {"300 K": [-0.11, -0.05, 0.02, 0.14], "600 K": [-0.28, -0.16, -0.04, 0.12], "900 K": [-0.49, -0.31, -0.12, 0.09]}, "conductivity_mass_in_electron_masses": {"300 K": [1.2, 1.2, 1.3, 1.9], "600 K": [1.7, 1.7, 1.8, 2.4], "900 K": [2.3, 2.3, 2.4, 3.0]}, "seebeck_mass_in_electron_masses": {"300 K": [1.8, 1.8, 2.0, 2.2], "600 K": [2.0, 2.0, 2.0, 1.8], "900 K": [1.8, 1.8, 1.8, 1.5]}, "highest_power_factor_over_relaxation_time_1e10_W_per_m_K2_s": {"300 K": 9.1, "600 K": 16, "900 K": 17}, "doping_at_that_power_factor_per_cm3": {"300 K": 3e+20, "600 K": 4e+20, "900 K": 4e+20}, "seebeck_coefficient_at_that_power_factor_microvolt_per_K": {"300 K": 126, "600 K": 177, "900 K": 190}, "gap_of_these_bands_eV": 1.51}, "structure": {"cell": {"a": 8.954, "c": 16.461}, "sites": [["Rb", "4c", 0, 0, 0], ["Ba", "16l", 0.1577, 0.6577, 0.1549], ["Sb", "4a", 0, 0, 0.25], ["Sb", "8h", 0.3863, 0.8863, 0], ["O", "4b", 0, 0.5, 0.25]], "relaxed_in": "r²SCAN+rVV10", "starting_structure": "a calculated one from the Materials Project"}, "ground_state": {"method": "r²SCAN+rVV10", "program": "dft", "energy_above_hull_meV_per_atom": 0, "magnetic_order": "none"}, "notes_on_the_results": {"notes": ["The bands are r²SCAN's, corrected by a fit to HSE06's own levels at 33 k-points. Near the edges the fit misses a point that is left out of it by about 4 meV, on average.", "The bands have a gap of 1.51 eV, against a gap of 1.16 eV in r²SCAN with spin–orbit coupling.", "Within 0.3 eV of their top, the valence bands have maxima at the zone-boundary point k = (0.5, 0.5, 0) (2 valleys). Here k is in the reciprocal axes of the conventional cell. Valleys with a barrier of under 15 meV between them count as one. Where two bands cross, the interpolation can make the crossing look like a valley.", "The sums count the calculated bands' states within 1.2 eV of the band edges, with BoltzTraP2's limit on the Fermi function's argument (fd._FD_XMAX) set to 60. For the second set, our script finds the mean squared velocity at each energy in bins of 0.005 meV, on up to eight randomly shifted k-meshes.", "BoltzTraP2 interpolated the bands from 415 k-points that symmetry leaves distinct, and misses further points near the edges by about 1 meV. The crystal's lattice planes lie up to 8.2 Å apart, so each k-point near a band edge was put on a line of 12 across the zone, at right angles to those planes. As a check, the sums were repeated with lines of half as many, and with a Fourier series that is smoother from one line to the next, each time with other random shifts. That changes the given tables of Seebeck coefficients and conductivities by 3% or less, with a coefficient's size taken as at least 86 μV/K and at most 500.", "The undoped crystal's own electrons and holes change the coefficient by 10 μV/K or more up to 10¹⁸ per cm³ at 900 K, and the second set's often at heavier doping and lower temperature too. Those values hang on the gap, and on giving electrons and holes the same relaxation time.", "The undoped values hang on the gap, and the coefficient above all on the assumption that electrons and holes have the same relaxation time. At 900 K they hold only for a perfect crystal, since a real one's defects can outnumber so few carriers. At 300 and 600 K so few carriers cross the gap that they aren't given."]}, "run_times": {"this_property": ["r²SCAN single point, 2 runs (18 atoms): 13 s (16 k-points) and 26 s (75 k-points) on 4 vCPUs (AMD EPYC).", "r²SCAN single point with band energies, 3 runs (18 atoms, 16 k-points): from 14 s (bands at 32 k-points) to 19 s (bands at 33 k-points) on 16 vCPUs (AMD EPYC), summing to 49 s.", "r²SCAN+SOC single point with band energies, 10 runs (18 atoms, 16 k-points): from 20 s (bands at 3 k-points) to 2.0 min (bands at 57 k-points) on 16 vCPUs (Intel Xeon), summing to 12 min.", "Gaussian-process model of a hybrid's correction to the bands, 3 runs: 3 s each on 4 vCPUs (AMD EPYC), summing to 9 s.", "HSE06+SOC single point with band energies, 5 runs (18 atoms, 9 k-points, bands at 6 k-points, light settings): 1.9 to 2.9 min each on 32 vCPUs (Intel Xeon), summing to 13 min.", "r²SCAN+SOC single point with band energies, 2 runs (18 atoms, 16 k-points, bands at 56 k-points): 2.2 to 3.2 min each on 16 vCPUs (Intel Xeon).", "BoltzTraP2, band interpolation and Boltzmann transport, 3 runs (18 atoms, 19 bands): from 10 s to 17 s (both of those: 415 irreducible k-points) on 4 vCPUs (AMD EPYC), summing to 38 s.", "BoltzTraP2, band interpolation and search for valleys (18 atoms, 19 bands, 309 irreducible k-points): 4 s on 4 vCPUs (AMD EPYC).", "Together these used 12 vCPU-hours."]}}